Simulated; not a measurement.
{"formula": "DyMgIn", "space_group": "P-62m", "property": "electric field gradients and quadrupole couplings", "method": {"name": "r²SCAN", "program": "our DFT code", "known_error": "In our tests on 74 crystals, 83 quadrupole couplings of various elements lay typically 10% from the measured ones, and within 25% four times in five, though small ones can be far off."}, "notes": ["The gradients are for atoms at rest. Vzz is the tensor's principal value of largest size. A coupling is the size of eQVzz/h, for the isotope's tabulated quadrupole moment Q (Stone, IAEA, INDC(NDS)-0833, 2021). A site's number counts its element's sites in the structure's order.", "Spin–orbit coupling is left out, which can move the gradients at and beside In. In our tests it moved some heavy elements' by next to nothing, and Bi's in Bi₂Se₃ by over half.", "In our tests on five metals of lanthanides with 4f in the core, each relaxed in both codes, our DFT code's and VASP's gradients at atoms other than the lanthanide and Pt differed by up to a quarter, and small ones and their asymmetries by more.", "Any hyperfine field from the 4f moments of Dy is left out.", "The remaining notes are on the crystal's structure and ground state.", "Dy is calculated as trivalent, with its 4f electrons held in the core, so their moment and levels are left out. Its PAW file is pslibrary's, regenerated with an added f projector that was set by agreement with VASP."], "caution": "Some of these results are doubtful; see the notes after them.", "values": {"sites": {"Dy": {"Vzz_1e21_V_per_m2": null}, "Mg": {"Vzz_1e21_V_per_m2": 0.24, "asymmetry": 0.48, "isotope": "25Mg", "quadrupole_coupling_size_MHz": 1.15, "highest_NQR_line_MHz": 0.332}, "In1": {"Vzz_1e21_V_per_m2": -3.24, "asymmetry": 0.0, "Vzz_axis": "along c", "isotope": "115In", "quadrupole_coupling_size_MHz": 60.5, "highest_NQR_line_MHz": 10.1}, "In2": {"Vzz_1e21_V_per_m2": -7.36, "asymmetry": 0.0, "Vzz_axis": "along c", "isotope": "115In", "quadrupole_coupling_size_MHz": 137, "highest_NQR_line_MHz": 22.9}}}, "structure": {"cell": {"a": 7.496, "c": 4.658}, "sites": [["Dy", "3f", 0.4348, 0, 0], ["Mg", "3g", 0.7587, 0, 0.5], ["In", "1a", 0, 0, 0], ["In", "2d", "1/3", "2/3", 0.5]], "relaxed_in": "r²SCAN", "starting_structure": "a calculated one from the Materials Project"}, "ground_state": {"method": "r²SCAN", "program": "our DFT code", "energy_above_hull_meV_per_atom": 0, "magnetic_order_without_4f_moments": "none"}, "notes_on_the_results": {"notes": ["In 10²¹ V/m², Vzz comes out as −12.0 (asymmetry 0.92) at Dy. That isn't given as a value, since the 4f electrons are frozen as a round shell, which leaves out their own gradient.", "By Löwdin's projections, In1's p orbital along the axis of Vzz holds 1.26 electrons, and the two across it 1.11 each on average; In2's p orbital along the axis of Vzz holds 1.06 electrons, and the two across it 1.05 each on average. These counts move charge from anions to cations, so they compare only between sites with like neighbours, and to about 0.03 electron. In our tests an imbalance of under 0.2 electron followed the gradient poorly.", "At Mg, a coarser mesh of k-points may change the gradient by up to a quarter, or by 0.04 × 10²¹ V/m² where it is small.", "Where the asymmetry is near 1, Vzz's sign and axis say little.", "The remaining notes are on the crystal's structure and ground state.", "Learned potentials relaxed some other structures of this formula and put them higher, and DFT didn't calculate them, so one may still be lower."]}, "run_times": {"this_property": ["Our DFT code, r²SCAN single point with electric field gradients (9 atoms, 2,178 k-points): 15 s on 16 vCPUs (AMD EPYC).", "Our DFT code, r²SCAN single point with electric field gradients (9 atoms, 1,134 k-points): 32 s on 4 vCPUs (AMD EPYC).", "Our DFT code, r²SCAN single point (9 atoms, 539 k-points): 29 s on 4 vCPUs (AMD EPYC).", "Together these used 8.1 vCPU-minutes."]}}